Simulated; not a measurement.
{"formula": "Cd4ZnO5", "space_group": "I4", "property": "Seebeck coefficient against doping and temperature", "of": {"carriers": "holes"}, "method": {"name": "Boltzmann equation at a constant relaxation time, on r²SCAN's bands with spin–orbit coupling", "program": "The DFT code and BoltzTraP2 26.3.1", "known_error": "In our tests on 18 doped crystals with gaps under 1 eV in r²SCAN, it missed 76 measured coefficients by 24 μV/K in the median, and nine in ten by under 100."}, "notes": ["BoltzTraP2 interpolated the bands from 539 k-points that symmetry leaves distinct, and misses further points near the edges by about 2 meV.", "The undoped values hang on the gap, and the coefficient above all on the assumption that electrons and holes have the same relaxation time.", "Each mass is that of one parabolic band with as many holes and the same conductivity or Seebeck coefficient. Those are of the holes alone, and count the undoped crystal's own among them.", "The values without an axis are for grains of all orientations side by side.", "While one sign of carrier conducts, the coefficient depends on how the relaxation time changes with energy, and not on its length. The second set of values has scattering in proportion to the density of states, which in doped crystals missed measurements by more, nearly always falling short, and sometimes had the wrong sign.", "Doping only moves the Fermi level in the static crystal's bands, which is crude at 10²¹ per cm³. Phonon drag and polarons are left out, and whether the crystal can be so doped or so heated isn't calculated.", "The remaining notes are on the crystal's structure and ground state.", "The gap of an oxide of Zn, Cd, In or tetravalent Sn in r²SCAN is often half the real one."], "caution": "Some of these results are doubtful; see the notes after them.", "structure": {"cell": {"a": 7.285, "c": 4.677}, "sites": [["Cd", "8c", 0.0985, 0.2977, 0], ["Zn", "2a", 0, 0, 0.4823], ["O", "2a", 0, 0, 0.0239], ["O", "8c", 0.0885, 0.2823, 0.5037]], "relaxed_in": "r²SCAN", "starting_structure": "a calculated one from the Alexandria database"}, "values": {"net_doping_per_cm3": [1e+18, 1e+19, 1e+20, 1e+21], "seebeck_coefficient_microvolt_per_K": {"300 K": [210, 504, 323, 167], "600 K": [-83, 19, 381, 237], "900 K": [-63, -42, 200, 266]}, "seebeck_coefficient_with_scattering_by_density_of_states_microvolt_per_K": {"300 K": [-373, -188, 202, 84], "600 K": [-142, -174, -268, 87], "900 K": [-100, -109, -166, -157]}, "seebeck_coefficient_by_axis_microvolt_per_K": {"a": {"300 K": [262, 487, 303, 147], "600 K": [-79, 26, 367, 221], "900 K": [-65, -45, 190, 254]}, "c": {"300 K": [36, 594, 424, 229], "600 K": [-92, 6, 417, 270], "900 K": [-58, -35, 219, 289]}}, "conductivity_over_relaxation_time_1e18_per_ohm_m_s": {"300 K": [0.049, 0.25, 2.4, 22], "600 K": [1.3, 1.0, 2.2, 20], "900 K": [3.9, 3.6, 3.4, 19]}, "conductivity_over_relaxation_time_by_axis_1e18_per_ohm_m_s": {"a": {"300 K": [0.056, 0.31, 3.0, 25], "600 K": [1.3, 1.0, 2.4, 21], "900 K": [3.9, 3.6, 3.3, 19]}, "c": {"300 K": [0.034, 0.12, 1.2, 16], "600 K": [1.2, 0.96, 1.9, 19], "900 K": [3.8, 3.6, 3.4, 20]}}, "undoped_seebeck_coefficient_microvolt_per_K": {"300 K": -198, "600 K": -90, "900 K": -64}, "undoped_seebeck_coefficient_with_scattering_by_density_of_states_microvolt_per_K": {"300 K": -288, "600 K": -138, "900 K": -100}, "undoped_seebeck_coefficient_by_axis_microvolt_per_K": {"a": {"300 K": -168, "600 K": -87, "900 K": -67}, "c": {"300 K": -263, "600 K": -98, "900 K": -60}}, "undoped_conductivity_over_relaxation_time_1e18_per_ohm_m_s": {"300 K": 0.072, "600 K": 1.3, "900 K": 3.9}, "undoped_conductivity_over_relaxation_time_by_axis_1e18_per_ohm_m_s": {"a": {"300 K": 0.074, "600 K": 1.3, "900 K": 3.9}, "c": {"300 K": 0.067, "600 K": 1.3, "900 K": 3.9}}, "undoped_carriers_of_each_sign_per_cm3": {"300 K": 3.5e+17, "600 K": 7.1e+18, "900 K": 2.3e+19}, "fermi_level_below_the_valence_band_top_eV": {"300 K": [-0.14, -0.08, -0.02, 0.06], "600 K": [-0.25, -0.22, -0.12, 0.01], "900 K": [-0.34, -0.32, -0.22, -0.04]}, "conductivity_mass_in_electron_masses": {"300 K": [1.1, 1.1, 1.2, 1.3], "600 K": [1.3, 1.4, 1.4, 1.4], "900 K": [1.5, 1.5, 1.5, 1.5]}, "seebeck_mass_in_electron_masses": {"300 K": [5.5, 5.5, 5.7, 7.2], "600 K": [6.5, 6.5, 6.5, 6.6], "900 K": [5.9, 5.9, 5.9, 5.8]}, "highest_power_factor_over_relaxation_time_1e10_W_per_m_K2_s": {"300 K": 61, "600 K": 110, "900 K": 130}, "doping_at_that_power_factor_per_cm3": {"300 K": 1e+21, "600 K": 1e+21, "900 K": 1e+21}, "seebeck_coefficient_at_that_power_factor_microvolt_per_K": {"300 K": 167, "600 K": 237, "900 K": 266}, "gap_of_these_bands_eV": 0.2}, "ground_state": {"method": "r²SCAN", "program": "dft", "energy_above_hull_meV_per_atom": 51, "magnetic_order": "none"}, "notes_on_the_results": {"notes": ["The undoped crystal's own electrons and holes change the coefficient by 10 μV/K or more up to 10¹⁹ per cm³ at 300 K, up to 10²⁰ at 600 K and up to 10²⁰ at 900 K, and the second set's often at heavier doping and lower temperature too. Those values, of which some even have their sign reversed, hang on the gap, and on giving electrons and holes the same relaxation time. r²SCAN usually makes a gap too narrow. HSE06 gives these bands a gap of 1.05 eV.", "The bands have a gap of 0.20 eV, against a gap of 0.21 eV without spin–orbit coupling.", "Within 0.3 eV of their top, the valence bands have maxima at the zone-boundary point k = (0.5, 0, 0.5) (4 valleys), at the zone-boundary point k = (0.5, 0, 0.5) (4 valleys, 0.09 eV lower), at the zone-boundary point k = (0.5, 0.5, 0.5) (2 valleys, 0.24 eV lower) and at a point near k = (0.25, 0.55, 0.45) (8 valleys, 0.26 eV lower). Here k is in the reciprocal axes of the conventional cell. Valleys with a barrier of under 15 meV between them count as one.", "The highest power factor is sought among the dopings of 10¹⁷ to 10²¹ per cm³ that give the coefficient the carriers' own sign, and leave the Fermi level within 0.5 eV of the gap. At 300, 600 and 900 K it is still rising at one of those limits."]}, "run_times": {"this_property": ["r²SCAN+SOC single point with band energies, 4 runs (10 atoms, 160 k-points): from 12 s (bands at 15 k-points) to 44 s (bands at 266 k-points) on 16 vCPUs (AMD EPYC), summing to 1.8 min.", "BoltzTraP2, band interpolation and Boltzmann transport (10 atoms, 16 bands, 539 irreducible k-points): 30 s on 4 vCPUs (AMD EPYC).", "BoltzTraP2, band interpolation and search for valleys (10 atoms, 16 bands, 539 irreducible k-points): 20 s on 4 vCPUs (AMD EPYC).", "Together these used 32 vCPU-minutes."]}}